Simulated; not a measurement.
{"formula": "RuB2", "space_group": "Pmmn", "property": "dilute substitutional solute", "of": {"solute": "Cu"}, "method": {"name": "r²SCAN supercell, relaxed in a fixed cell and corrected for its strain", "program": "dft", "known_error": "In pure non-magnetic metals, plain r²SCAN missed 22 measured heats of solution by 0.13 eV on average and up to 0.5, 32 changes of volume by 0.6 Å³ and up to 3.8, with transition metals' the worst, and 18 bindings with a vacancy by 0.07 eV and up to 0.2, and all three heats at saturation were 0.3 to 0.7 eV too high; no compound was checked."}, "notes": ["One atom of Cu took the place of one of Ru or B in a supercell of 72 atoms that repeats every 9.3 Å, and the atoms were relaxed in the fixed cell. Each of two unlike sites was calculated."], "caution": "The crystal's structure or ground state is in some doubt; see the notes after the results.", "values": {"replaces": "Ru", "heat_of_solution_from_its_element_eV": 1.85, "chemical_potential_of_the_replaced_atom_for_that_heat_from_its_element_eV": -0.94, "heat_of_solution_at_saturation_eV": 1.85, "change_of_volume_Å3_per_solute_atom": -1.5}, "structure": {"origin_choice": 2, "cell": {"a": 2.868, "b": 4.642, "c": 4.039}, "sites": [["Ru", "2a", 0.25, 0.25, 0.1534], ["B", "4e", 0.25, 0.0541, 0.6375]], "relaxed_in": "r²SCAN", "starting_structure": "a measured one from the Crystallography Open Database"}, "ground_state": {"method": "r²SCAN", "program": "dft", "energy_above_hull_meV_per_atom": 0, "magnetic_order": "none"}, "notes_on_the_results": {"notes": ["Its heat of solution on Ru is 1.85 eV, counted from fcc Cu (space group Fm-3m). That is for the growth of the host that favours the solute most, with a chemical potential, counted from the element at 0 K, of −0.94 eV for Ru, in equilibrium with elemental B. The heat would be 2.13 eV on B, in the growth that favours each. So those differences needn't be site preferences. The Cu prefers the site of Ru to that of B by 0.37 eV where the host is grown poorest in Ru, and the site of Ru to that of B by 0.11 eV where it is poorest in B. None of the compounds of Cu that were calculated would form first in that growth, so the heat at saturation is the same. The higher the heat at saturation, the less dissolves.", "With the Cu on Ru, relaxing moves the nearest atoms: 8 B by 0.03 Å inwards on average. The Cu stays on the site, and as nearest neighbours has 8 B at 2.15 to 2.21 Å. By the cell's stress and the host's bulk modulus, each atom of Cu would shrink the crystal by 1.5 Å³, or 16% of a mean atom's volume. The Cu has next to no moment.", "On B the Cu would change the volume by +6.2 Å³, and has 3 B at 1.95 to 1.98 Å and 1 Ru at 2.34 Å.", "No site between the atoms was calculated. Each cell was relaxed again after the Cu had been pushed 0.3 Å off its place, so that no symmetry could hold it. That gained no more than 0.02 eV. A lower form may still have been missed. Zero-point motion and the entropy of vibrations are left out.", "The remaining notes are on the crystal's structure and ground state.", "Learned potentials relaxed some other structures of this formula and put them higher, and DFT didn't calculate them, so one may still be lower."]}, "run_times": {"this_property": ["Choice of a supercell: 3 s on 16 vCPUs (Intel Xeon).", "r²SCAN single point, 3 runs (6 atoms, 2,880 k-points): 16 to 18 s each on 4 vCPUs (AMD EPYC), summing to 51 s.", "r²SCAN single point, 4 runs (72 atoms): from 34 s (3×3×3 k-mesh, spin-polarised) to 2.1 min (240 k-points) on 16 vCPUs (AMD EPYC), summing to 4.9 min.", "r²SCAN relaxation in a fixed cell, 6 runs (72 atoms, 3×3×3 k-mesh): from 25 s (4 steps) to 49 s (6 steps) on 16 vCPUs (AMD EPYC), summing to 3.7 min.", "Together these used 2.4 vCPU-hours.", "Its runs, timed or not, include those on the perfect crystal, but not any shared ones behind its elements' energies and its competing phases."]}}